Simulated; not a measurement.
{"title": "Br* + H* → HBr(g), at an adatom and the nearest rest atom (Ge–Br and Ge–H) on Si(111)-2×2 with adatoms", "sort": "recombinative desorption", "process": "epitaxy on Si from the vapour, or its doping, pretreatment or contamination", "equation": "Br* + H* → HBr(g)", "surface": "Si(111)-2×2 with adatoms: one adatom over a second-layer atom (the T4 site) and one rest atom in each 2×2 unit, as a model of the clean face's larger reconstruction. It is clean but for the reacting site. The site is an adatom and the nearest rest atom (Ge and Ge), of which the first bears Br and the second H. In the equation, * marks a group on the surface.", "series": [{"series": "recombinative desorption, as the reaction changes (crystal: Si; face: (111)-2×2 with adatoms; cover of the other sites: none; site: an adatom and the nearest rest atom; site's atoms: Ge and Ge)", "what_changes": "the reaction", "here": "Br* + H* → HBr(g), at an adatom and the nearest rest atom (Ge–Br and Ge–H)"}, {"series": "recombinative desorption, as the face changes (reaction: Br* + H* → HBr(g); crystal: Si; cover of the other sites: none; site's atoms: Ge and Ge)", "what_changes": "the face", "here": "(111)-2×2 with adatoms, at an adatom and the nearest rest atom (Ge–Br and Ge–H)"}, {"series": "recombinative desorption, as the site's atoms change (reaction: Br* + H* → HBr(g); crystal: Si; face: (111)-2×2 with adatoms; cover of the other sites: none; site: an adatom and the nearest rest atom)", "what_changes": "the site's atoms", "here": "at an adatom and the nearest rest atom (Ge–Br and Ge–H)"}], "method": {"slab": "The slab has 8 atomic layers, and was built at the bulk's r²SCAN+rVV10 lattice constants. Its lowest two layers are held, as is the underside's ending of H. The top's reconstruction and cover were chosen, and weren't tested against others. For this record DFT relaxed all but the 36 held atoms of the slab's 113 (Ge₂Si₉₇H₁₃Br), in a periodic cell of 13.31 by 13.31 Å at 60° (1.54 nm²) that is 27.5 Å high. Any DFT that went into making the slab beforehand, as for its lattice constants, was done in our DFT code, another plane-wave PAW code.", "dft": "Plane-wave PAW DFT in VASP 6.6.1, with a cutoff of 500 eV, a 2×2 mesh of k-points shifted from Γ by 0.5 and 0.5 of a step, Gaussian smearing of 0.02 eV and a dipole correction. Each gas is one molecule in a box, at the same cutoff. The PAW datasets are VASP's Br_GW, Ge_d, H_GW and Si, whose projectors are applied in real space on slabs. Structures were converged on r²SCAN+rVV10's own forces, to 0.03 eV/Å unless a doubt says otherwise, by our optimiser, in which a learned potential only chooses the next point. Each energy is then a single point from a fresh start, with its total moment held at a whole number. Where a closed shell on a slab had orbitals that polarise easily, or a narrow gap, a start with opposed moments was tried too, and a triplet if that won, if the gap was narrow or, in r²SCAN+rVV10, if one atom had filled and empty levels close together. A molecule with a small gap was tried at other total moments. Other methods began from r²SCAN+rVV10's moments, and on a slab kept an open shell's total. The lowest state is given, and that search can miss a lower one. The values in HSE06-D3(BJ), rev-vdW-DF2 and RPBE are such single points on r²SCAN+rVV10's structures, and not those methods' own minima or saddles. RPBE has no dispersion term, so can put a state that dispersion binds, as it does a large adsorbed molecule, far too high. Short launches in RPBE start each run, seed its spins, and print the charges of r²SCAN+rVV10's orbitals, which they then hold still. Their energies and forces, of which VASP can warn, aren't used.", "search": "Paths were searched with the potential PET-MAD (PET-MAD-S 1.6, learned from r²SCAN without spin), with D3(BJ) added. From 2 choices of reacting atoms it relaxed 96 poses with the bonds half made, tried to climb from 3 of them to saddles, and drove the bonds from 10 other starts, and found 12 paths, repeats included. One of the lowest paths was then tried in DFT. A lower path, or another reaction altogether, may exist.", "zero_point_terms": "They are harmonic, from the vibrations of 13 atoms at and around the reacting bonds, with all the others held. Each is for r²SCAN+rVV10's own states, and needn't suit a method whose value is between others. DFT's are from central differences of 0.03 Å, which soften the turning of an X–H, so that a free H₂'s or HF's reads up to about 200i cm⁻¹. "}, "known_errors": ["This sort of step missed our check against measurements. Against 6 measured barriers to the desorption of H₂ from Si, Ge and diamond, and of HCl and HBr from Ge, with zero-point terms added and the lowest of our mechanisms for each, r²SCAN+rVV10 was off by 0.33 eV on average (15% of their mean size), and too high in 4. On the same structures the error was 0.34 eV (15%) in HSE06-D3(BJ), 0.43 eV (19%) in rev-vdW-DF2, 0.49 eV (21%) in RPBE. Of 8 differences over 0.3 eV between those cases, r²SCAN+rVV10 had the right sign in 8, and was off by 0.63 eV (39%) on average. Most of the references rest on desorption peaks with an assumed prefactor, and are uncertain by about 15%. The largest misses, on diamond, are each for one mechanism. These checks, and any counts of repeated searches, are from calculations in our DFT code, another code. On our DFT code's structures for 81 cases, VASP's barriers and energies differed from that code's by a mean 0.016 eV in r²SCAN+rVV10 (1.4% of their mean size), by 0.009 eV or less in HSE06-D3(BJ) and RPBE (under 1%), and by 0.031 eV in rev-vdW-DF2 (3%). In the 38 quickest of 64 cases that were repeated whole, r²SCAN+rVV10's values differed by a median 0.013 eV (1%). But three of those searches ended with another path or site, and had values up to fourfold, or 1.5 eV, apart.", "In 94 random steps of this kind, a second search with two to four times the tries found a path more than 0.1 eV lower, or one with no barrier, in 6, where barriers averaged 1.0 eV. Six slower ones hadn't ended, and neither search can find a mechanism that wasn't among its routes.", "In our DFT code, a finer k-mesh moved barriers and reaction energies by under 0.01 eV on average (under 1%), and by 0.17 eV at most.", "Energies are electronic ones, extrapolated to no smearing, with no zero-point, thermal or entropy terms and no spin–orbit coupling. They hold for this slab and coverage, and the slab's size wasn't varied for this case."], "reacting_bonds": {"site_and_mechanism": "the two groups join and leave", "bonds_to_form": ["Br113–H112"], "bonds_to_break": ["Ge3–H112"], "bonds_free_to_break_or_stay": ["Ge110–Br113", "Ge110–Si4"]}, "outcome": "No saddle was found. The atoms were dragged into the product's bonding, and fell out of it when they were let go. So as far as it was followed, the step needs only the rise to the products apart. The rest of the way to the gas wasn't calculated.", "values": [{"quantity": "rise with no saddle", "definition": "The energy of the products apart less that of the surface before the step. r²SCAN+rVV10 found no saddle on the way. The other methods didn't test for one.", "eV": {"r²SCAN+rVV10": 1.82, "HSE06-D3(BJ)": 1.94, "rev-vdW-DF2": 1.58, "RPBE": 1.37}, "agreement": "The slab's 3 methods with dispersion span 0.36 eV, or 20% of r²SCAN+rVV10's value.", "zero_point_term_to_add_eV": {"r²SCAN+rVV10": -0.08}}, {"quantity": "reaction energy", "definition": "The energy of the products apart less that of the surface before the step. It's negative where the step releases energy. The surface after is the lowest of 2 relaxed forms.", "eV": {"r²SCAN+rVV10": 1.82, "HSE06-D3(BJ)": 1.94, "rev-vdW-DF2": 1.58, "RPBE": 1.37}, "agreement": "The slab's 3 methods with dispersion agree on the sign, and span 0.36 eV, or 20% of r²SCAN+rVV10's value. RPBE, without dispersion, has the same sign as r²SCAN+rVV10.", "zero_point_term_to_add_eV": {"r²SCAN+rVV10": -0.08}}], "notes": ["HSE06-D3(BJ)'s exact exchange is on VASP's coarser grid (PRECFOCK = Fast). "], "states": {"about": "All of these are r²SCAN+rVV10's, unless a key names another method. An atom's number is its place in the cell, and a bonded neighbour is any atom within about 1.3 times the sum of the covalent radii, which at a saddle can be a mere contact. Energies count from the surface before the step, with any arriving gas far away. Stiff vibrations are the harmonic ones above 1300 cm⁻¹, of the atoms around the reacting bonds alone. A slab's gap and edges are those of the whole thin slab at its k-points, surface states and underside included, so they aren't the material's own. Those points omit Γ, so they can overstate even the slab's gap, and serve only to compare states. Where a molecule has no bound empty level, its LUMO is a state of its box. The dipole is the whole cell's, and is positive where its positive end is on top. Bader's charges are left out where their basins were doubtful, and on a slab with covalent bonds between like atoms, where their signs can mislead. Hirshfeld's are on another scale, and are usually several times smaller. ", "in_order": [{"state": "the surface before the step", "is": "a minimum", "energy_eV": 0.0, "lengths_Å": {"Br113–H112": 4.93, "Ge3–H112": 1.54, "Ge110–Br113": 2.35, "Ge110–Si4": 2.55}, "stiff_vibrations_per_cm": [2069], "bonded_neighbours_Å": {"Ge3": "H112 1.54, Si15 2.37, Si14 2.37, Si17 2.37", "Si4": "Si16 2.37, Si13 2.40, Si18 2.41, Ge110 2.55", "Ge110": "Br113 2.35, Si4 2.55, Si2 2.55, Si6 2.56, Si16 2.73", "H112": "Ge3 1.54", "Br113": "Ge110 2.35"}, "hirshfeld_charges_e": {"Ge3": 0.03, "Si4": 0.01, "Ge110": 0.1, "H112": -0.05, "Br113": -0.16}, "gap_eV": {"r²SCAN+rVV10": 0.72, "HSE06-D3(BJ)": 1.03}, "band_edges_from_the_vacuum_eV": {"r²SCAN+rVV10": {"highest_filled": -5.38, "lowest_empty": -4.66}, "HSE06-D3(BJ)": {"highest_filled": -5.51, "lowest_empty": -4.49}}, "dipole_e_Å": -0.46}, {"state": "the path's start", "is": "a minimum", "energy_eV": 0.0, "lengths_Å": {"Br113–H112": 4.93, "Ge3–H112": 1.54, "Ge110–Br113": 2.35, "Ge110–Si4": 2.55}}, {"state": "the path's end", "is": "no minimum, but the point to which the atoms were dragged", "energy_eV": 1.65, "lengths_Å": {"Br113–H112": 1.43, "Ge3–H112": 3.39, "Ge110–Br113": 4.31, "Ge110–Si4": 2.58}}, {"state": "the surface after the step", "is": "a minimum", "lengths_Å": {"Ge110–Si4": 2.57}, "bonded_neighbours_Å": {"Ge3": "Si15 2.42, Si17 2.42, Si14 2.42", "Si4": "Si16 2.38, Si18 2.39, Si13 2.39, Ge110 2.57", "Ge110": "Si16 2.49, Si2 2.57, Si4 2.57, Si6 2.57"}, "hirshfeld_charges_e": {"Ge3": -0.1, "Si4": 0.02, "Ge110": 0.08}, "gap_eV": {"r²SCAN+rVV10": 0.72, "HSE06-D3(BJ)": 1.03}, "band_edges_from_the_vacuum_eV": {"r²SCAN+rVV10": {"highest_filled": -5.08, "lowest_empty": -4.36}, "HSE06-D3(BJ)": {"highest_filled": -5.2, "lowest_empty": -4.17}}, "dipole_e_Å": -0.21}, {"state": "the leaving gas", "is": "a molecule of HBr", "lengths_Å": {"Br113–H112": 1.42}, "stiff_vibrations_per_cm": [2647], "bonded_neighbours_Å": {"H112": "Br113 1.42", "Br113": "H112 1.42"}, "hirshfeld_charges_e": {"H112": 0.09, "Br113": -0.09}, "homo_lumo_gap_eV": {"r²SCAN+rVV10": 6.78, "HSE06-D3(BJ)": 7.31}}]}, "structures": {"about": "Positions in Å of the reacting groups and the atoms that hold them, with the vacuum along +z. The slab is periodic in its plane, so two bonded atoms may be printed a cell apart. The minima and saddles are r²SCAN+rVV10's.", "the path's start": "Si2 9.01 0.14 17.63; Ge3 5.56 1.92 17.79; Si4 12.04 1.92 17.61; Si6 9.01 3.71 17.63; Si13 13.21 -0.10 17.07; Si14 6.69 -0.01 17.02; Si15 3.32 1.92 17.00; Si16 9.99 1.92 16.43; Si17 6.69 3.86 17.02; Si18 13.21 3.95 17.07; Ge110 10.01 1.92 19.16; H112 5.54 1.92 19.32; Br113 9.97 1.93 21.50", "the surface after the step": "Si2 8.93 0.08 17.54; Ge3 5.56 1.93 18.26; Si4 12.12 1.93 17.55; Si6 8.92 3.78 17.54; Si13 13.25 -0.12 17.05; Si14 6.59 0.11 17.04; Si15 3.46 1.93 17.05; Si16 9.99 1.94 16.48; Si17 6.59 3.75 17.04; Si18 13.25 3.98 17.05; Ge110 9.98 1.93 18.98"}, "run_times": ["relaxations with the learned potential PET-MAD and D3(BJ) (113 atoms): 53 s on 8 vCPUs (AMD EPYC).", "search for the step's paths with the learned potential PET-MAD and D3(BJ) (113 atoms): 1,154 s on 16 vCPUs (Intel Xeon).", "r²SCAN+rVV10 relaxation in VASP, with the learned potential PET-MAD choosing the steps, 3 runs (111 to 113 atoms): 1,176 to 2,236 s each on 32 vCPUs (AMD EPYC).", "r²SCAN+rVV10 single point in VASP, after a rough start in RPBE, 6 runs (111 to 113 atoms): 738 to 3,003 s each on 32 vCPUs (AMD EPYC, Intel Xeon).", "r²SCAN+rVV10 search for saddles and their ends in VASP, with the learned potential PET-MAD choosing the steps (113 atoms): 86,662 s on 32 vCPUs (AMD EPYC).", "r²SCAN+rVV10 relaxation of a molecule in VASP, with the learned potential PET-MAD choosing the steps (2 atoms): 46 s on 8 vCPUs (AMD EPYC).", "r²SCAN+rVV10 single point of a molecule in VASP, after a rough start in RPBE (2 atoms): 108 s on 8 vCPUs (AMD EPYC).", "rev-vdW-DF2 single point of a molecule in VASP, after a rough start in RPBE (2 atoms): 35 s on 8 vCPUs (AMD EPYC).", "RPBE single point of a molecule in VASP, after a rough start in RPBE (2 atoms): 19 s on 8 vCPUs (AMD EPYC).", "HSE06-D3(BJ) single point of a molecule in VASP, after a rough start in RPBE (2 atoms): 24 s on 8 vCPUs (AMD EPYC).", "rev-vdW-DF2 single point in VASP, after a rough start in RPBE, 2 runs (111 to 113 atoms): 375 to 636 s each on 32 vCPUs (AMD EPYC).", "RPBE single point in VASP, after a rough start in RPBE, 2 runs (111 to 113 atoms): 219 to 280 s each on 32 vCPUs (AMD EPYC, Intel Xeon).", "HSE06-D3(BJ) single point in VASP, after a rough start in RPBE, 2 runs (111 to 113 atoms): 2,764 to 6,123 s each on 32 vCPUs (AMD EPYC).", "r²SCAN+rVV10 force constants by finite differences in VASP, 2 runs (111 to 113 atoms): 13,722 to 21,202 s each on 32 vCPUs (AMD EPYC, Intel Xeon).", "r²SCAN+rVV10 force constants by finite differences in VASP (2 atoms): 267 s on 8 vCPUs (AMD EPYC)."]}